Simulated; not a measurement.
{"formula": "Sn2SeS", "space_group": "P2_1/m", "property": "Mössbauer parameters", "of": {"nucleus": "119Sn"}, "method": {"name": "r²SCAN+rVV10", "program": "dft", "known_error": "In our tests its isomer shifts missed 27 measured ones by 0.12 mm/s on average, and its splittings were typically a quarter off, and too large for tin(II)."}, "notes": ["The parameters are for atoms at rest. Velocities are for the γ ray of 23.87 keV. The splitting has the sign of eQVzz, for the excited level's tabulated quadrupole moment Q of −132 mb (Stone, IAEA, INDC(NDS)-0833, 2021). A site's number counts its element's sites in the structure's order.", "The isomer shift is against CaSnO₃ or SnO₂, from the density at the nucleus by a straight line that is fitted to the measured shifts of 27 sites. How well it ranks similar crystals hasn't been tested.", "Spin–orbit coupling is left out, which can move the gradients at and beside Sn. In our tests it moved some heavy elements' by next to nothing, and Bi's in Bi₂Se₃ by over half."], "caution": "The crystal's structure or ground state is in some doubt; see the notes after the results.", "values": {"sites": {"Sn1": {"isomer_shift_mm_per_s": 3.29, "quadrupole_splitting_mm_per_s": 0.95, "Vzz_1e21_V_per_m2": -11.2, "asymmetry": 0.38, "Vzz_axis": "at 49° to its shortest bond (to S)"}, "Sn2": {"isomer_shift_mm_per_s": 3.27, "quadrupole_splitting_mm_per_s": 1.08, "Vzz_1e21_V_per_m2": -12.8, "asymmetry": 0.34, "Vzz_axis": "at 61° to its shortest bond (to S)"}}, "mean_isomer_shift_mm_per_s": 3.28}, "structure": {"cell": {"a": 4.536, "b": 4.039, "c": 11.308, "beta": 90.18}, "sites": [["Sn", "2e", 0.1095, 0.25, 0.3748], ["Sn", "2e", 0.3598, 0.25, 0.8895], ["Se", "2e", 0.4822, 0.25, 0.6506], ["S", "2e", 0.011, 0.25, 0.1445]], "relaxed_in": "r²SCAN+rVV10", "starting_structure": "a calculated one from the Open Quantum Materials Database"}, "ground_state": {"method": "r²SCAN+rVV10", "program": "dft", "energy_above_hull_meV_per_atom": 4, "magnetic_order": "none"}, "notes_on_the_results": {"notes": ["By Löwdin's projections, Sn1's valence shell holds 1.79 s and 1.84 p electrons, of which the p orbital along the axis of Vzz holds 0.71 electrons, and the two across it 0.56 each on average; Sn2's valence shell holds 1.77 s and 1.81 p electrons, of which the p orbital along the axis of Vzz holds 0.71 electrons, and the two across it 0.55 each on average. These counts move charge from anions to cations, so they compare only between sites with like neighbours, and to about 0.03 electron. In our tests an imbalance of under 0.2 electron followed the gradient poorly. In a few test crystals an s electron was worth about +3.6 mm/s of shift, and a p electron −0.4.", "The remaining notes are on the crystal's structure and ground state.", "At its size, the gap in r²SCAN+rVV10 is typically 20 to 40% too narrow, by our tests, and can be under half the real one."]}, "run_times": {"this_property": ["r²SCAN+rVV10 single point with electric field gradients (8 atoms, 192 k-points): 25 s on 4 vCPUs (AMD EPYC).", "r²SCAN+rVV10 single point (8 atoms, 192 k-points): 35 s on 4 vCPUs (AMD EPYC).", "Together these used 4.0 vCPU-minutes."]}}